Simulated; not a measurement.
{"formula": "FeSn2F6", "space_group": "P2_1/c", "property": "electric field gradients and quadrupole couplings", "method": {"name": "r²SCAN+U (U = 2.5 eV on Fe)", "program": "dft", "known_error": "In our tests on 74 crystals, none a known magnet or with a U, 83 quadrupole couplings lay typically 10% from the measured ones, but small ones can be far off, and in four salts with nearly degenerate d orbitals Fe's Mössbauer splittings were mostly 1.6 to 3 times too large."}, "notes": ["The gradients are for atoms at rest. Vzz is the tensor's principal value of largest size. A site's number counts its element's sites in the structure's order.", "Spin–orbit coupling is left out, which can move the gradients at and beside Sn. In our tests it moved some heavy elements' by next to nothing, and Bi's in Bi₂Se₃ by over half.", "The gradients are those of the magnetic state, whose order, uneven filling of the orbitals or slight distortion can give a site a gradient or an asymmetry that the structure's symmetry forbids. Where it makes a site's atoms differ, the largest is given.", "The remaining notes are on the crystal's structure and ground state.", "In our tests on five chlorides and bromides, the gap in r²SCAN with a U was up to 1.5 eV too narrow. We have tested no fluoride, whose gap may be several eV too narrow.", "r²SCAN+U can choose the wrong magnetic order, or give one to a crystal that really has none."], "caution": "The crystal's structure or ground state is in some doubt; see the notes after the results.", "structure": {"cell": {"a": 5.681, "b": 7.843, "c": 9.237, "beta": 123.97}, "sites": [["Fe", "2a", 0, 0, 0], ["Sn", "4e", 0.2807, 0.1265, 0.7489], ["F", "4e", 0.1945, 0.1158, 0.2443], ["F", "4e", 0.2891, 0.6914, 0.605], ["F", "4e", 0.308, 0.131, 0.9849]], "relaxed_in": "r²SCAN+U (U = 2.5 eV on Fe)", "starting_structure": "a calculated one from the Alexandria database"}, "values": {"sites": {"Fe": {"Vzz_1e21_V_per_m2": 18.9, "asymmetry": 0.1}, "Sn": {"Vzz_1e21_V_per_m2": -23.6, "asymmetry": 0.09}, "F1": {"Vzz_1e21_V_per_m2": 7.06, "asymmetry": 0.44, "Vzz_axis": "at 16° to its shortest bond (to Sn)"}, "F2": {"Vzz_1e21_V_per_m2": 7.53, "asymmetry": 0.58, "Vzz_axis": "at 44° to its shortest bond (to Fe)"}, "F3": {"Vzz_1e21_V_per_m2": 6.61, "asymmetry": 0.56, "Vzz_axis": "at 14° to its shortest bond (to Sn)"}}}, "ground_state": {"method": "r²SCAN+U", "program": "dft", "energy_above_hull_meV_per_atom": 35, "magnetic_order": "antiferromagnetic", "kind_of_order_is_decided_in_this_method": false}, "notes_on_the_results": {"notes": ["By Löwdin's projections, F1's p orbital along the axis of Vzz holds 1.81 electrons, and the two across it 1.93 each on average; F2's p orbital along the axis of Vzz holds 1.81 electrons, and the two across it 1.93 each on average; F3's p orbital along the axis of Vzz holds 1.82 electrons, and the two across it 1.93 each on average. These counts move charge from anions to cations, so they compare only between sites with like neighbours, and to about 0.03 electron. In our tests an imbalance of under 0.2 electron followed the gradient poorly.", "The remaining notes are on the crystal's structure and ground state.", "The magnetic order is undecided, since the lowest states are too close to rank with confidence.", "The electrons with a U may settle in several states, and this is the lowest that a search found in this cell."]}, "run_times": {"this_property": ["r²SCAN+U single point with electric field gradients (18 atoms, 112 k-points, spin-polarised): 28 s on 16 vCPUs (AMD EPYC).", "r²SCAN+U single point (18 atoms, 112 k-points, spin-polarised): 72 s on 16 vCPUs (Intel Xeon).", "Together these used 27 vCPU-minutes."]}}